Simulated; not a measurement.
{"material": "amorphous Ta₂O₅ on monolayer WS₂", "family": "amorphous insulators on monolayer channels", "design": {"channel": "WS2", "host": "Ta", "guest": null, "share": 0.4, "nitrogen": 0}, "what": "one periodic stack of amorphous Ta₂O₅ and monolayer WS₂, with two interfaces", "formula": "Ta30W12H8O79S24", "method": "A stack is periodic, with one perfect trigonal prismatic sheet of 12 formula units between the two faces of a film of the insulator. The film was melted and quenched alone by the learned potential PET-MAD, with every mass set to 25 u, and four hydrogens on each face, which extra anions balance (two H₂O in an oxide). Restraints kept it within 21 Å, the anions apart, and each hydrogen on an anion near its face. That potential, with D3's dispersion, laid the sheet on the film and set the stack's height. Then r²SCAN+rVV10 relaxed its atoms for up to about eight steps at Γ, and r²SCAN at one other k-point lined up the sheet and the film's middle by the potentials at their atoms. The insulator's edges are medians over 6 cells of the glass alone, which PET-MAD quenched and r²SCAN relaxed. They are from PBE0 with 1/ε∞ of exact exchange, in one snapshot of PET-MAD's zero-point and 300 K vibrations. The sheet is cut from the 2H crystal, as r²SCAN+rVV10 relaxes that. Its edges are the free sheet's in HSE06, each moved as spin–orbit coupling moves r²SCAN's. The code is our DFT code, but for the crystal, the spin–orbit shifts and the glass's ε∞, which are VASP's.", "check_against_measurements": {"summary": "This method failed its check, against 20 barriers for holes by photoemission on MoS₂ and WS₂ of one or more layers. A change of insulator was 1.31 eV off (root mean square), where 0.5 was allowed and predicting no change gives 1.28. The values were 1.0 eV off, and the worst, one each of TiO₂ and ZnO, 2.5 eV. Three changes of channel on silica were 0.95 eV off, against 0.57. Six conduction edges by internal photoemission were from 0.4 eV too low to 1.4 eV too high. These figures are from before hydrogen was tethered to the anions in the melt. The channel's gap, which the barrier for electrons subtracts, is unchecked, as are the density, the permittivity and the bonds.", "properties": {}}, "caveats": ["The barriers rest on the dipoles of the film's faces, which the potential and the assumed amount of hydrogen set, and the standard errors leave that out. The potential feels no long-range field, and nothing keeps a film unpolarised. So a stack's barriers are for the film's middle, between faces whose own can differ by 2 eV. An insulator that is grown on a sheet may meet it quite differently, and its screening of the sheet's gap isn't included.", "A stack has a gap if r²SCAN gives it over 0.3 eV at its one k-point. The others are averaged in, and the mean is unsound if they are the majority.", "By our own rule, a cell is partly crystallised if its cations' strongest Bragg peak is over half a perfect crystal's. Glassy ones have 0.15 to 0.4 of it, and some lie between.", "The hybrid's gaps of these glasses can miss those of real films by about 2 eV either way. Silica's is 9.9 eV against a measured 8.9 (Afanas'ev and Stesmans, 2000).", "The quick quench leaves defects in some films, such as molecules of water, or silicon with under four anions."], "this_stack": {"electron_barrier_ev": 0.935, "hole_barrier_ev": 2.655, "r2scan_gap_at_one_k_point_ev": 2.237}, "mean_of_all_stacks": {"electron_barrier_ev": 0.721, "hole_barrier_ev": 2.868, "percent_with_a_gap": 100.0}, "partly_crystallised": false, "strongest_bragg_peak_of_the_cations": 0.268, "closest_pair_across_without_hydrogen": {"atoms": "S–O", "angstrom": 3.05}, "hydrogens_on_no_anion": 0, "oxygens_with_two_or_more_hydrogens": 2, "quench_ps": 14.4, "structure_from_learned_potential": {"lattice_angstrom": [[10.97, 0.0, 0.0], [-5.485, 9.5, 0.0], [0.0, 0.0, 26.796]], "sites_fractional": [["W", 0.1728, 0.6623, 0.0578], ["S", 0.8397, 0.3294, 0.9999], ["S", 0.8397, 0.3304, 0.1165], ["W", 0.3395, 0.9967, 0.0581], ["S", 0.0064, 0.6629, 0.9997], ["S", 0.0066, 0.6632, 0.1159], ["W", 0.1716, 0.1614, 0.0584], ["S", 0.8397, 0.83, 0.9999], ["S", 0.8399, 0.8298, 0.1167], ["W", 0.3396, 0.4965, 0.0587], ["S", 0.0061, 0.1627, 0.0001], ["S", 0.0059, 0.1629, 0.1166], ["W", 0.5064, 0.8301, 0.0579], ["S", 0.1733, 0.4948, 0.0004], ["S", 0.1723, 0.4964, 0.1163], ["W", 0.5069, 0.3297, 0.0584], ["S", 0.1726, 0.9959, 0.0001], ["S", 0.1726, 0.9954, 0.1166], ["W", 0.6728, 0.6632, 0.0583], ["S", 0.3386, 0.3288, 0.0008], ["S", 0.3388, 0.3291, 0.1165], ["W", 0.8388, 0.9961, 0.0583], ["S", 0.5055, 0.6625, 1.0], ["S", 0.5058, 0.664, 0.1165], ["W", 0.6725, 0.1632, 0.0584], ["S", 0.3392, 0.8297, 0.9995], ["S", 0.3393, 0.8297, 0.1153], ["W", 0.8391, 0.496, 0.058], ["S", 0.506, 0.1632, 1.0], ["S", 0.5055, 0.1626, 0.1168], ["W", 0.006, 0.8297, 0.0582], ["S", 0.6725, 0.4965, 0.9999], ["S", 0.6733, 0.497, 0.1165], ["W", 0.0056, 0.329, 0.0583], ["S", 0.6729, 0.9969, 0.9998], ["S", 0.6717, 0.9962, 0.1165], ["O", 0.3611, 0.7002, 0.7171], ["O", 0.3207, 0.9233, 0.4239], ["O", 0.3056, 0.6615, 0.4356], ["Ta", 0.406, 0.8506, 0.4691], ["O", 0.4787, 0.7801, 0.5232], ["O", 0.4429, 0.0064, 0.5161], ["O", 0.4893, 0.5718, 0.7785], ["Ta", 0.5678, 0.0837, 0.7623], ["O", 0.2085, 0.7544, 0.506], ["O", 0.575, 0.6148, 0.5559], ["Ta", 0.4699, 0.3674, 0.7569], ["O", 0.3082, 0.5119, 0.6425], ["O", 0.3262, 0.4237, 0.8896], ["Ta", 0.1863, 0.2177, 0.8442], ["Ta", 0.1095, 0.1017, 0.7226], ["O", 0.0503, 0.5647, 0.2965], ["O", 0.3062, 0.6554, 0.8264], ["O", 0.901, 0.9794, 0.3871], ["O", 0.1589, 0.1262, 0.8997], ["Ta", 0.0284, 0.7273, 0.2988], ["O", 0.987, 0.773, 0.6309], ["Ta", 0.6727, 0.5183, 0.3604], ["Ta", 0.7082, 0.8592, 0.402], ["O", 0.1163, 0.4573, 0.473], ["Ta", 0.2971, 0.4751, 0.4414], ["O", 0.9324, 0.0564, 0.4892], ["O", 0.2402, 0.855, 0.3038], ["O", 0.3246, 0.1511, 0.287], ["O", 0.4949, 0.0396, 0.344], ["O", 0.8404, 0.6989, 0.5264], ["O", 0.259, 0.1217, 0.3899], ["O", 0.9006, 0.4667, 0.5967], ["Ta", 0.6828, 0.1912, 0.3285], ["O", 0.6441, 0.6946, 0.366], ["O", 0.512, 0.4548, 0.6928], ["O", 0.2811, 0.4063, 0.3778], ["O", 0.6307, 0.2171, 0.58], ["O", 0.6076, 0.183, 0.2673], ["O", 0.4117, 0.9474, 0.2224], ["O", 0.8336, 0.1504, 0.6178], ["O", 0.1518, 0.9657, 0.6989], ["Ta", 0.783, 0.3661, 0.5442], ["Ta", 0.395, 0.0228, 0.2839], ["Ta", 0.9319, 0.8958, 0.5188], ["Ta", 0.5983, 0.8075, 0.5778], ["O", 0.0667, 0.7006, 0.4073], ["O", 0.0671, 0.3387, 0.6673], ["O", 0.0965, 0.0743, 0.7936], ["O", 0.0915, 0.5485, 0.8949], ["Ta", 0.1152, 0.5012, 0.8302], ["O", 0.3775, 0.3634, 0.5952], ["O", 0.9729, 0.2486, 0.4171], ["O", 0.7308, 0.0366, 0.3529], ["Ta", 0.1728, 0.9622, 0.6247], ["O", 0.5799, 0.9082, 0.7832], ["O", 0.1048, 0.1958, 0.3205], ["Ta", 0.6611, 0.5826, 0.4936], ["Ta", 0.087, 0.615, 0.4652], ["Ta", 0.9002, 0.5906, 0.6496], ["O", 0.479, 0.5374, 0.4628], ["O", 0.0816, 0.319, 0.8419], ["O", 0.8246, 0.6136, 0.3189], ["O", 0.931, 0.0875, 0.7138], ["O", 0.8603, 0.595, 0.7187], ["O", 0.7141, 0.5452, 0.4282], ["Ta", 0.4611, 0.0368, 0.5841], ["Ta", 0.1935, 0.3167, 0.6158], ["Ta", 0.2929, 0.2493, 0.3407], ["O", 0.0501, 0.9066, 0.4621], ["O", 0.3738, 0.2916, 0.82], ["O", 0.3616, 0.1199, 0.6166], ["Ta", 0.5352, 0.524, 0.6269], ["O", 0.914, 0.5173, 0.4951], ["O", 0.2071, 0.2971, 0.4731], ["O", 0.0116, 0.767, 0.2368], ["O", 0.8482, 0.2574, 0.5118], ["O", 0.4875, 0.402, 0.3349], ["O", 0.4942, 0.2085, 0.7416], ["O", 0.083, 0.9727, 0.5634], ["Ta", 0.0128, 0.2481, 0.4912], ["O", 0.093, 0.2988, 0.5595], ["O", 0.2065, 0.6815, 0.2094], ["O", 0.6501, 0.0785, 0.7018], ["O", 0.842, 0.3603, 0.7009], ["O", 0.7406, 0.7912, 0.4626], ["O", 0.9562, 0.5164, 0.8085], ["Ta", 0.1893, 0.535, 0.6914], ["O", 0.3842, 0.9686, 0.793], ["O", 0.7104, 0.5316, 0.6255], ["O", 0.1359, 0.4756, 0.7577], ["O", 0.6479, 0.4167, 0.5186], ["Ta", 0.8495, 0.1888, 0.6805], ["O", 0.5704, 0.8979, 0.4311], ["O", 0.2669, 0.2787, 0.7293], ["Ta", 0.1472, 0.9104, 0.4054], ["O", 0.2691, 0.8704, 0.6059], ["O", 0.0448, 0.8739, 0.3465], ["O", 0.5494, 0.9366, 0.607], ["O", 0.133, 0.1374, 0.6434], ["O", 0.5775, 0.7113, 0.6406], ["O", 0.6578, 0.452, 0.7852], ["O", 0.7222, 0.2383, 0.7911], ["O", 0.7864, 0.8997, 0.5625], ["O", 0.0891, 0.612, 0.6678], ["Ta", 0.8105, 0.4371, 0.7621], ["O", 0.887, 0.2723, 0.3182], ["Ta", 0.4477, 0.7151, 0.7774], ["O", 0.6908, 0.3461, 0.361], ["Ta", 0.9398, 0.158, 0.3574], ["H", 0.1771, 0.6223, 0.239], ["H", 0.1324, 0.706, 0.2066], ["H", 0.3408, 0.8469, 0.2165], ["H", 0.9925, 0.4661, 0.3053], ["H", 0.3134, 0.9959, 0.7933], ["H", 0.4203, 0.456, 0.8773], ["H", 0.0693, 0.5848, 0.924], ["H", 0.3273, 0.3995, 0.9246]]}, "structure_after_r2scan": {"lattice_angstrom": [[10.97, 0.0, 0.0], [-5.485, 9.5, 0.0], [0.0, 0.0, 26.796]], "sites_fractional": [["W", 0.1847, 0.6375, 0.0606], ["S", 0.8508, 0.3035, 0.0021], ["S", 0.8502, 0.3036, 0.1194], ["W", 0.3505, 0.9708, 0.0604], ["S", 0.0172, 0.6373, 0.0023], ["S", 0.0173, 0.6375, 0.1187], ["W", 0.1836, 0.1369, 0.0606], ["S", 0.8506, 0.8043, 0.0021], ["S", 0.8509, 0.8039, 0.1193], ["W", 0.351, 0.4702, 0.0609], ["S", 0.0168, 0.137, 0.0022], ["S", 0.0172, 0.1368, 0.1195], ["W", 0.5174, 0.804, 0.0603], ["S", 0.1841, 0.4695, 0.0026], ["S", 0.1842, 0.4707, 0.1193], ["W", 0.5176, 0.3039, 0.0607], ["S", 0.1839, 0.971, 0.0019], ["S", 0.1842, 0.9705, 0.1193], ["W", 0.6844, 0.6373, 0.0607], ["S", 0.3507, 0.3034, 0.0022], ["S", 0.3507, 0.3034, 0.1193], ["W", 0.8505, 0.9705, 0.0608], ["S", 0.5175, 0.6369, 0.002], ["S", 0.5177, 0.6376, 0.1192], ["W", 0.6838, 0.1371, 0.0607], ["S", 0.3506, 0.8042, 0.0017], ["S", 0.3512, 0.8045, 0.1186], ["W", 0.8502, 0.4699, 0.0606], ["S", 0.5175, 0.1374, 0.002], ["S", 0.517, 0.137, 0.1192], ["W", 0.0176, 0.8048, 0.0606], ["S", 0.6838, 0.4705, 0.002], ["S", 0.6841, 0.4705, 0.1193], ["W", 0.017, 0.3032, 0.0609], ["S", 0.6843, 0.9709, 0.002], ["S", 0.6834, 0.9703, 0.1192], ["O", 0.3653, 0.7084, 0.7137], ["O", 0.3166, 0.9335, 0.4249], ["O", 0.3015, 0.6727, 0.4345], ["Ta", 0.4032, 0.863, 0.4681], ["O", 0.477, 0.7883, 0.522], ["O", 0.447, 0.0196, 0.5153], ["O", 0.4889, 0.5878, 0.777], ["Ta", 0.5645, 0.085, 0.7556], ["O", 0.2086, 0.7657, 0.506], ["O", 0.5751, 0.6237, 0.5546], ["Ta", 0.4683, 0.3754, 0.7568], ["O", 0.3113, 0.5184, 0.6409], ["O", 0.316, 0.4264, 0.8903], ["Ta", 0.1853, 0.2217, 0.8434], ["Ta", 0.1072, 0.112, 0.722], ["O", 0.0537, 0.576, 0.3013], ["O", 0.3, 0.6652, 0.8231], ["O", 0.8982, 0.0006, 0.3888], ["O", 0.1529, 0.1249, 0.8976], ["Ta", 0.02, 0.7325, 0.3036], ["O", 0.9868, 0.7821, 0.6314], ["Ta", 0.6676, 0.5288, 0.3596], ["Ta", 0.7069, 0.8707, 0.4017], ["O", 0.1219, 0.4713, 0.4767], ["Ta", 0.2961, 0.4869, 0.4406], ["O", 0.9342, 0.0672, 0.4876], ["O", 0.2244, 0.8813, 0.3245], ["O", 0.3157, 0.1616, 0.2864], ["O", 0.4897, 0.0544, 0.3489], ["O", 0.8412, 0.7085, 0.525], ["O", 0.246, 0.128, 0.3874], ["O", 0.8986, 0.4748, 0.5961], ["Ta", 0.6755, 0.2021, 0.3291], ["O", 0.6472, 0.7079, 0.3646], ["O", 0.5086, 0.462, 0.6922], ["O", 0.2744, 0.419, 0.3765], ["O", 0.63, 0.2285, 0.5799], ["O", 0.5884, 0.186, 0.2693], ["O", 0.3817, 0.9249, 0.2363], ["O", 0.8367, 0.1632, 0.6146], ["O", 0.1557, 0.9784, 0.6987], ["Ta", 0.7826, 0.3761, 0.5431], ["Ta", 0.3829, 0.0307, 0.2905], ["Ta", 0.9346, 0.9055, 0.5163], ["Ta", 0.5987, 0.817, 0.5757], ["O", 0.0654, 0.7057, 0.4056], ["O", 0.0682, 0.3508, 0.664], ["O", 0.0928, 0.0805, 0.7921], ["O", 0.0949, 0.5411, 0.8953], ["Ta", 0.1125, 0.5054, 0.8282], ["O", 0.379, 0.371, 0.5932], ["O", 0.9696, 0.2681, 0.4166], ["O", 0.7264, 0.0506, 0.3516], ["Ta", 0.1721, 0.9708, 0.6241], ["O", 0.5822, 0.924, 0.783], ["O", 0.097, 0.2093, 0.3188], ["Ta", 0.661, 0.5927, 0.4925], ["Ta", 0.0892, 0.6264, 0.4647], ["Ta", 0.8991, 0.5985, 0.6499], ["O", 0.4785, 0.5467, 0.4609], ["O", 0.0819, 0.3241, 0.8373], ["O", 0.8133, 0.6103, 0.3144], ["O", 0.9305, 0.1035, 0.7123], ["O", 0.8616, 0.6061, 0.7189], ["O", 0.7166, 0.5593, 0.4269], ["Ta", 0.4623, 0.0468, 0.5835], ["Ta", 0.1949, 0.3233, 0.6137], ["Ta", 0.2836, 0.2604, 0.3396], ["O", 0.05, 0.9129, 0.4597], ["O", 0.3743, 0.3023, 0.8202], ["O", 0.361, 0.1288, 0.6161], ["Ta", 0.533, 0.5337, 0.6265], ["O", 0.9156, 0.5263, 0.4948], ["O", 0.2045, 0.3056, 0.4698], ["O", 0.0289, 0.7844, 0.2417], ["O", 0.8454, 0.2644, 0.5112], ["O", 0.4813, 0.4104, 0.3367], ["O", 0.4901, 0.2187, 0.741], ["O", 0.0831, 0.9803, 0.5621], ["Ta", 0.0117, 0.2588, 0.4895], ["O", 0.0939, 0.3035, 0.5574], ["O", 0.2, 0.6673, 0.216], ["O", 0.6499, 0.0916, 0.6961], ["O", 0.8412, 0.3744, 0.6974], ["O", 0.7405, 0.8013, 0.4615], ["O", 0.9495, 0.5175, 0.8095], ["Ta", 0.192, 0.5468, 0.6891], ["O", 0.3653, 0.9452, 0.7632], ["O", 0.7097, 0.5425, 0.6256], ["O", 0.1308, 0.4861, 0.7545], ["O", 0.6476, 0.4264, 0.5166], ["Ta", 0.8543, 0.2057, 0.6769], ["O", 0.5682, 0.9076, 0.4302], ["O", 0.2625, 0.2898, 0.7295], ["Ta", 0.1407, 0.9151, 0.4004], ["O", 0.2698, 0.8801, 0.6048], ["O", 0.0028, 0.8635, 0.3507], ["O", 0.5524, 0.9483, 0.6057], ["O", 0.1311, 0.1446, 0.6424], ["O", 0.5777, 0.7219, 0.6389], ["O", 0.6573, 0.4621, 0.7844], ["O", 0.717, 0.2444, 0.7857], ["O", 0.7866, 0.9082, 0.5603], ["O", 0.0916, 0.6236, 0.6654], ["Ta", 0.8076, 0.4438, 0.7614], ["O", 0.8802, 0.2877, 0.3176], ["Ta", 0.4463, 0.7287, 0.7757], ["O", 0.6849, 0.3553, 0.3626], ["Ta", 0.9347, 0.1746, 0.3569], ["H", 0.1606, 0.6166, 0.2473], ["H", 0.1301, 0.6935, 0.2065], ["H", 0.3169, 0.8224, 0.2281], ["H", 0.9958, 0.4766, 0.31], ["H", 0.2904, 0.9591, 0.7509], ["H", 0.4103, 0.4438, 0.8963], ["H", 0.0692, 0.5836, 0.9218], ["H", 0.281, 0.4469, 0.9208]]}, "definitions": "The barrier for holes is the channel's valence edge less the insulator's, and that for electrons is the insulator's conduction edge less the channel's. By our own rule, the glass's valence edge passes over one filled level for every 20 anions, which in oxides usually puts it 0.2 to 0.7 eV under the highest, and with nitrogen can put it further. Its conduction edge passes over up to as many empty levels that are spread over fewer than ten atoms.", "run_times": ["r²SCAN and HSE06 on the channel in our DFT code, 2 runs (3 to 12 atoms): 22 to 28 s each on 16 vCPUs (AMD EPYC, Intel Xeon).", "melt, quench and vibrations of the glass with PET-MAD, 6 runs (98 atoms): 900 to 1,981 s each on 4 vCPUs (AMD EPYC, Intel Xeon).", "r²SCAN relaxation of the glass in our DFT code, 6 runs (98 atoms): 135 to 507 s each on 16 vCPUs (AMD EPYC, Intel Xeon).", "levels of the glass in our DFT code, once with HSE06 and twice with dielectric-dependent PBE0, 6 runs (98 atoms): 205 to 414 s each on 16 vCPUs (AMD EPYC).", "melt and quench of the film with PET-MAD, 16 runs (117 atoms): 723 to 2,313 s each on 4 vCPUs (AMD EPYC, Intel Xeon).", "relaxation of the sheet on the film with PET-MAD and D3, 16 runs (153 atoms): 281 to 653 s each on 4 vCPUs (AMD EPYC, Intel Xeon).", "r²SCAN+rVV10 relaxation of the stack in our DFT code, 16 runs (153 atoms): 56 to 257 s each on 16 vCPUs (AMD EPYC, Intel Xeon)."]}